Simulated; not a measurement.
{"formula": "Sc5ZrCu4", "space_group": "P4/mmm", "property": "plasma frequency and Fermi velocity", "method": {"name": "r²SCAN", "program": "The DFT code and BoltzTraP2 26.3.1", "known_error": "In our tests on 28 metals, its plasma frequencies missed the measured ones by 13% in the median and were mostly too high, most of all in the magnets Fe and FeSn, at 1.7 and 2.6 times the measured."}, "notes": ["BoltzTraP2 interpolated the bands from 14060 irreducible k-points. The sums over the Fermi surface are at 300 K, without spin–orbit coupling. The plasma frequency is Drude's, unscreened. All electrons are taken to have one mean free path λ, which isn't calculated. Correlations that make electrons heavier are left out.", "These are the figures of the magnetic order that is given, and can change much with that order."], "caution": "The crystal's structure or ground state is in some doubt; see the notes after the results.", "values": {"plasma_frequency_eV": 3.51, "rms_fermi_velocity_1e5_m_per_s": 3.37, "resistivity_times_mean_free_path_1e-16_ohm_m2": 14.8, "lowest_plasma_frequency_eV": 2.32, "highest_plasma_frequency_eV": 3.98, "resistivity_times_mean_free_path_along_best_axis_1e-16_ohm_m2": 12.0, "resistivity_times_mean_free_path_along_worst_axis_1e-16_ohm_m2": 27.8}, "structure": {"cell": {"a": 3.225, "c": 17.607}, "sites": [["Sc", "1a", 0, 0, 0], ["Sc", "2g", 0, 0, 0.1843], ["Sc", "2g", 0, 0, 0.3698], ["Zr", "1d", 0.5, 0.5, 0.5], ["Cu", "2h", 0.5, 0.5, 0.0915], ["Cu", "2h", 0.5, 0.5, 0.2767]], "relaxed_in": "r²SCAN", "starting_structure": "a calculated one from the Alexandria database"}, "ground_state": {"method": "r²SCAN", "program": "dft", "energy_above_hull_meV_per_atom": 20, "magnetic_order": "antiferromagnetic", "kind_of_order_is_decided_in_this_method": false}, "notes_on_the_results": {"notes": ["The plasma frequency is 3.98 eV in the ab plane and 2.32 along c, with a root mean square of 3.51. On their own k-mesh, these sums have 0.76 states per eV and atom at the Fermi level.", "The resistivity times λ is 12.0 × 10⁻¹⁶ Ω m² in the ab plane and 27.8 along c, with a harmonic mean of 14.8.", "The remaining notes are on the crystal's structure and ground state.", "The magnetic order is undecided, since the lowest states are too close to rank with confidence. Only some starts reach its moments, and DFT often gives such a metal moments that the real one lacks, so this one's may not be real."]}, "run_times": {"this_property": ["r²SCAN single point with band energies, 101 runs (20 atoms, 256 k-points, spin-polarised): from 52 s (bands at 30 k-points) to 3.0 min (bands at 306 k-points) on 16 vCPUs, summing to 2.8 h.", "BoltzTraP2, band interpolation and Boltzmann transport, 6 runs (20 atoms, 32 bands): from 6 s (72 irreducible k-points) to 76 s (2,541 irreducible k-points) on 4 vCPUs (AMD EPYC), summing to 2.0 min.", "BoltzTraP2, band interpolation and Boltzmann transport, 2 runs (20 atoms, 32 bands): 5.2 min (6,888 irreducible k-points) and 20 min (14,060 irreducible k-points) on 32 vCPUs.", "Together these used 58 vCPU-hours."]}}